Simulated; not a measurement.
{"formula": "CaLa2IrO6", "space_group": "P2_1/c", "property": "magnetic ordering temperature, exchange couplings and magnons", "method": {"name": "r²SCAN fit to collinear orders' energies, with a classical Monte Carlo", "program": "The DFT code and UppASD 6.0.2", "known_error": "On insulators in our tests, it came within a quarter of the measured ordering temperature for 8 of 17, and was mostly too high."}, "notes": ["These values belong to the calculated collinear order, which may well not be the real one, and another order would have others.", "The couplings are from the energies of collinear orders, with the relaxed crystal held. 17 runs were made, in cells of up to 40 atoms. The k-meshes have 36 to 72 points.", "The Curie–Weiss temperature is much rougher than an ordering temperature, and can have the wrong sign where couplings compete.", "A coupling's neighbours are the number of such pairs that an atom of its first site has, on average.", "With the same couplings, quantum spins S would have mean-field and Curie–Weiss temperatures (S + 1)/S times as large as these classical ones.", "The values leave out spin–orbit coupling.", "The remaining notes are on the crystal's structure and ground state.", "The ground state's two gaps alone don't show whether spin–orbit coupling has inverted the bands.", "With spin–orbit coupling a gap in r²SCAN is usually too narrow, unless the bands are inverted, so it needn't be nearer the real one than the gap without.", "The magnetic orders were compared without spin–orbit coupling, which is strong on Ir, and can change which is lowest.", "r²SCAN can choose the wrong magnetic order, or give one to a crystal that really has none."], "caution": "Some of these results are doubtful; see the notes after them.", "values": {"curie_temperature_K": 11, "mean_field_temperature_K": 14, "curie_weiss_temperature_K": 14, "model_keeps_the_order": true, "magnon_bandwidth_meV": 13, "spin_wave_stiffness_meV_Å2": 36, "exchange_stiffness_pJ_per_m": 0.1, "mean_spins_with_what_they_induce_μB": {"Ir": 1.0}, "chief_couplings": [{"pair": "Ir–Ir", "distance_Å": 5.69, "neighbours": 2, "J_meV": 0.18}, {"pair": "Ir–Ir", "distance_Å": 5.77, "neighbours": 4, "J_meV": 0.69}, {"pair": "Ir–Ir", "distance_Å": 5.79, "neighbours": 4, "J_meV": 0.06}, {"pair": "Ir–Ir", "distance_Å": 5.95, "neighbours": 2, "J_meV": 0.06}, {"pair": "Ir–Ir", "distance_Å": 8.11, "neighbours": 2, "J_meV": 0.12}]}, "structure": {"cell": {"a": 5.69, "b": 5.953, "c": 9.878, "beta": 124.78}, "sites": [["Ca", "2a", 0, 0, 0], ["La", "4e", 0.2688, 0.0598, 0.7485], ["Ir", "2d", 0.5, 0, 0.5], ["O", "4e", 0.1587, 0.0372, 0.2676], ["O", "4e", 0.2635, 0.6894, 0.0561], ["O", "4e", 0.3819, 0.2181, 0.0591]], "relaxed_in": "r²SCAN", "starting_structure": "a calculated one from the Alexandria database"}, "ground_state": {"method": "r²SCAN", "program": "dft", "energy_above_hull_meV_per_atom": 15, "magnetic_order": "ferromagnetic", "kind_of_order_is_decided_in_this_method": false}, "notes_on_the_results": {"notes": ["They are fitted to E = −Σ J e·e over pairs of unit vectors, so a positive J favours parallel spins. There are 6 couplings, out to 8.2 Å, which take in those of longer bonds. Of the couplings, 1 is too small to tell from none, and taken as none. The fit misses the energies by 0.06 meV per spin, where those energies span 3.4 meV per spin. So large a misfit could hide weak couplings that matter, so the results are rough.", "All of one atom's couplings add up to: Ir +3.72 meV.", "In the model this order is stable against every small turn, so no spiral, canting or other order lies lower.", "The magnons are from linear spin-wave theory without anisotropy. Their stiffness is the geometric mean of three principal values that run from 18 to 82 meV Å².", "The remaining notes are on the crystal's structure and ground state.", "The magnetic order is undecided, since the lowest states are too close to rank with confidence.", "The gap depends on the order: in r²SCAN and on the same k-points, another state, with opposed spins and no net moment, has a gap that is 0.06 eV wider.", "Without a U, the gap in r²SCAN of a compound with moments on an open d shell can be several times too narrow."]}, "run_times": {"this_property": ["r²SCAN single point, 17 runs (spin-polarised): from 12 s (20 atoms, 72 k-points) to 35 s (40 atoms, 36 k-points) on 16 vCPUs (AMD EPYC), summing to 7.9 min.", "UppASD, classical Heisenberg Monte Carlo temperature scan with the model's ground state and spin waves (2 spins and 14 couplings per cell, supercells of some thousands of spins): 23 s on 16 vCPUs (AMD EPYC).", "Together these used 2.2 vCPU-hours."]}}